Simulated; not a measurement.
{"formula": "YIrZn2", "space_group": "Pnma", "property": "electric field gradients and quadrupole couplings", "method": {"name": "r²SCAN", "program": "dft", "known_error": "These runs use's own PAW data, which differ from the ground state's."}, "notes": ["The gradients are for atoms at rest. Vzz is the tensor's principal value of largest size. A coupling is the size of eQVzz/h, for the isotope's tabulated quadrupole moment Q (Stone, IAEA, INDC(NDS)-0833, 2021).", "Spin–orbit coupling is left out, which can move the gradients at and beside Ir. In our tests it moved some heavy elements' by next to nothing, and Bi's in Bi₂Se₃ by over half."], "caution": "Some of these results are doubtful; see the notes after them.", "values": {"sites": {"Y": {"Vzz_1e21_V_per_m2": -8.14, "asymmetry": 0.55}, "Ir": {"Vzz_1e21_V_per_m2": 35.0, "asymmetry": 0.26, "Vzz_axis": "at 85° to its shortest bond (to Zn)", "isotope": "191Ir", "quadrupole_coupling_size_MHz": 691, "highest_NQR_line_MHz": 349}, "Zn": {"Vzz_1e21_V_per_m2": 9.57, "asymmetry": 0.61, "isotope": "67Zn", "quadrupole_coupling_size_MHz": 28.2, "highest_NQR_line_MHz": 7.97}}}, "structure": {"cell": {"a": 7.486, "b": 7.219, "c": 5.424}, "sites": [["Y", "4c", 0.0465, 0.25, 0.1034], ["Ir", "4c", 0.3691, 0.25, 0.8507], ["Zn", "8d", 0.1591, 0.0538, 0.5892]], "relaxed_in": "r²SCAN", "starting_structure": "a calculated one from the Alexandria database"}, "ground_state": {"method": "r²SCAN", "program": "dft", "energy_above_hull_meV_per_atom": 36, "magnetic_order": "none"}, "notes_on_the_results": {"notes": ["By Löwdin's projections in the DFT code, Ir's d orbitals hold 8.46 electrons, and dxy + dx²−y² − (dxz + dyz)/2 − dz² is +0.03, with z along the axis of Vzz. These counts move charge from anions to cations, so they compare only between sites with like neighbours, and to about 0.03 electron. A positive imbalance makes Vzz more positive, but uneven p orbitals, which aren't counted, often outweigh it.", "The gradient at Ir is less sure than the known error says.", "At Y and Zn, a coarser mesh of k-points may change the gradient by up to a quarter, or by 0.04 × 10²¹ V/m² where it is small."]}, "run_times": {"this_property": ["r²SCAN single point with electric field gradients (16 atoms, 648 k-points): 2.0 min on 4 vCPUs (Intel Xeon).", "r²SCAN single point with electric field gradients on a coarser k-mesh as a check (16 atoms, 300 k-points): 1.8 min on 4 vCPUs (Intel Xeon).", "r²SCAN single point (16 atoms, 300 k-points): 27 s on 16 vCPUs (Intel Xeon).", "Together these used 23 vCPU-minutes."]}}